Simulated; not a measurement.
{"formula": "TlBa2InI6", "space_group": "R3", "property": "Bader charges", "method": {"name": "r²SCAN+rVV10, with Bader's analysis of the density", "program": "our DFT code", "known_error": "In our tests on over 100 crystals, our DFT code's and VASP's mean charges of an element differed by 0.01 e in the median, and by about 0.3 e at most, in perchlorates, where our DFT code's match a calculation with all the electrons."}, "notes": ["A Bader charge is not an oxidation state: in a salt it's usually smaller, and in an alloy it also counts how the atoms share the space.", "Our own script averages the atoms' charges, and gives any maximum of the density on a bond between two like atoms of a non-metal or metalloid to those atoms.", "The values leave out spin–orbit coupling.", "The remaining notes are on the crystal's structure and ground state.", "Without spin–orbit coupling, the gap in r²SCAN+rVV10 of a halide of Tl or Pb is typically about 10% too narrow.", "With spin–orbit coupling a gap in r²SCAN+rVV10 is usually too narrow, so it needn't be nearer the real one than the gap without."], "structure": {"cell": {"a": 8.864, "c": 22}, "sites": [["Tl", "3a", 0, 0, 0], ["Ba", "3a", 0, 0, 0.2083], ["Ba", "3a", 0, 0, 0.7082], ["In", "3a", 0, 0, 0.5005], ["I", "9b", 0.0411, 0.3691, 0.772], ["I", "9b", 0.0425, 0.6703, 0.2704]], "relaxed_in": "r²SCAN+rVV10", "starting_structure": "a calculated one from the Alexandria database"}, "values": {"mean_charges_e": {"Tl": 0.6, "Ba": 1.52, "In": 0.65, "I": -0.72}, "mean_basin_volumes_Å3": {"Tl": 34.2, "Ba": 30.2, "In": 33.1, "I": 57.1}}, "ground_state": {"method": "r²SCAN+rVV10", "program": "our DFT code", "energy_above_hull_meV_per_atom": 96, "magnetic_order": "none"}, "notes_on_the_results": {"notes": ["The basins leave out 6% of the cell, where the density is under 0.001 electrons per bohr³."]}, "run_times": {"this_property": ["Our DFT code, r²SCAN+rVV10 single point with Bader charges (10 atoms, 98 k-points): 58 s on 4 vCPUs (Intel Xeon)."]}}